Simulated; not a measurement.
{"formula": "Sc5Ge3S", "space_group": "P6_3/mcm", "property": "optical response and colour of a metal", "method": {"name": "r²SCAN", "program": "dft", "known_error": "In our tests on 21 metals, its reflectance near 633 nm missed the measured one by 4 percentage points in the median, but by 19 to 28 in copper, TiN and AuAl₂, and in an earlier test by 38 in VN."}, "notes": ["The spectrum is that of independent particles, without local fields or spin–orbit coupling. The free electrons' damping isn't calculated, but taken as 0.1 eV. The transitions between bands are smeared by 0.1 eV, and their lifetimes, which would smooth peaks and dips, are left out.", "A reflectance is a flat surface's at normal incidence, and the colour is that of its mirror reflection in daylight. They and ε are means over polarisations. The film is free-standing and has that mean ε, and the sunlight is AM1.5G. The sphere is far smaller than the wavelength, and a value for a range is a mean over photon energy.", "The lowest plasmon is taken as the first energy at which ε₁ rises through zero with an ε₂ under 2, or under 5 if that zero is sharp. The strongest peak of energy loss can lie far higher. Over 8 eV ε₁ often grazes zero, so the plasmon can be many eV wide, and another zero could have counted. Its energy hasn't been tested against measurement."], "values": {"unscreened_plasma_energy_of_free_electrons_eV": 1.74, "polarisation_of_plasmon_and_onset": "none, as they are those of the mean ε", "lowest_plasmon_eV": 16.62, "interband_onset_eV": null, "reflectance_percent": {"450 nm": 44, "550 nm": 48, "633 nm": 48, "650 nm": 48}, "permittivity_at_633_nm": {"ε1": 9.2, "ε2": 19}, "interband_ε2": {"0.5 eV": 35, "0.75 eV": 30, "1 eV": 28, "1.25 eV": 18, "1.5 eV": 16, "2 eV": 19, "3 eV": 14, "5 eV": 9.5}, "colour_CIELAB": {"L*": 75, "a*": -1, "b*": 3, "C*": 3}, "sunlight_absorbed_by_an_opaque_piece_percent": 52, "daylight_through_a_10_nm_film_percent": 25, "width_of_hyperbolic_range_eV": 0.0, "absorption_of_a_small_sphere_in_water_um2_per_um3": {"400 to 700 nm": 13, "700 to 1350 nm": 5.6}, "mean_interband_ε2_from_800_to_2500_nm": 25}, "structure": {"cell": {"a": 8.064, "c": 6.116}, "sites": [["Sc", "4d", "1/3", "2/3", 0], ["Sc", "6g", 0.2513, 0, 0.25], ["Ge", "6g", 0.6005, 0, 0.25], ["S", "2b", 0, 0, 0]], "relaxed_in": "r²SCAN", "starting_structure": "a guess, made by putting other elements into another crystal's structure, and relaxing or resizing it with learned potentials"}, "ground_state": {"method": "r²SCAN", "program": "dft", "energy_above_hull_meV_per_atom": 0, "magnetic_order": "none"}, "notes_on_the_results": {"notes": ["The free electrons' plasma energy is 1.74 eV (1.7 across c and 1.8 along c). The mean ε₁ first rises through zero at 0.20 eV, but with an ε₂ of 72 that is too damped to count as a plasmon. The lowest zero that is sharp, or has little loss, is the plasmon at 16.62 eV.", "Up to 8 eV, the mean ε₂ of the transitions between bands has local peaks of 19 at 2.0 eV and 14 at 3.7 eV. It is already over 1 at 0.3 eV, the lowest energy that is looked at, so no onset is given. A clear window, in which it stays under 1 just above the plasmon, is looked for only where the plasmon lies under 5 eV.", "Between 0.5 and 5 eV, a small sphere of it in water absorbs with its most prominent peak at 1.35 eV, where its cross-section for each volume is 7.5 μm² per μm³ and ε is 3.0 + 12i for the polarisation that absorbs most. By 5 eV that cross-section has risen further, to 54. The sphere's plasmon needs ε₁ near −3.5 and a small ε₂.", "From 3.78 eV to 4.68 eV, ε₁ is negative for one polarisation and positive for another. But to count as hyperbolic it has to be larger in size than ε₂ in both, and no such range is 0.05 eV wide. Within that stretch it comes nearest at 4.15 eV, where ε is 2.7 + 12i across c and −3.0 + 14i along c."]}, "run_times": {"this_property": ["r²SCAN single point with independent-particle optics (18 atoms, 252 k-points, 150 empty bands): 92 min on 4 vCPUs (AMD EPYC)."]}}